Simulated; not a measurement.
{"formula": "Ga2SbAs", "space_group": "P-4m2", "property": "point defect", "of": {"defect": "C on As's site"}, "method": {"name": "r²SCAN+rVV10 supercell at one k-point, searched from several starting structures in PBEsol, corrected for its size, and set against HSE06's band edges", "program": "VASP 6.6.1, with our DFT code for the band edges and the permittivity, and pydefect 0.10.1 for the correction", "known_error": "Twenty-four acceptors' levels were 0.26 eV from measured ones on average, and mostly too deep; formation energies were 0.5 eV off for Schottky and Frenkel pairs, nearly all in halides, and a like calculation of neutral oxygen vacancies was 0.8 eV off."}, "notes": ["Only the nearest neighbours are listed, so longer bonds may be left out.", "The remaining notes are on the crystal's structure and ground state.", "The ground state's two gaps alone don't show whether spin–orbit coupling has inverted the bands.", "With spin–orbit coupling a gap in r²SCAN+rVV10 is usually too narrow, unless the bands are inverted, so it needn't be nearer the real one than the gap without."], "caution": "Some of these results are doubtful; see the notes after them.", "structure": {"cell": {"a": 4.157, "c": 5.88}, "sites": [["Ga", "2g", 0, 0.5, 0.2672], ["Sb", "1a", 0, 0, 0], ["As", "1c", 0.5, 0.5, 0.5]], "relaxed_in": "r²SCAN+rVV10", "starting_structure": "an ordered model of a disordered alloy, made by putting other elements into a structure from the Materials Project or the Crystallography Open Database and relaxing it with the learned potential PET-OMat"}, "values": {"host_band_gap_eV": 0.66, "stable_charges": [0, -1], "transition_levels": [{"charges": "0/-1", "above_valence_band_eV": 0.02, "below_conduction_band_eV": 0.64, "kind": "shallow acceptor"}], "formation_energy_with_fermi_level_at_valence_band_top_eV": {"0": 2.18, "-1": 2.19}, "formation_energy_with_fermi_level_in_mid_gap_eV": 1.86, "growth_for_these_energies": {"favours_the_defect": "most", "chemical_potentials_from_elements_at_0_K_eV": {"C": 0.0, "As": -0.88}, "in_equilibrium_with": ["the phases into which the crystal would decompose, in its place", "elemental C", "elemental Ga", "solid GaSb from the Materials Project"]}}, "ground_state": {"method": "r²SCAN+rVV10", "program": "our DFT code", "energy_above_hull_meV_per_atom": 35, "magnetic_order": "none"}, "notes_on_the_results": {"notes": ["Charges from +1 to −1 were calculated, in a supercell of 48 atoms whose images lie 11.0 Å apart. There, at one mean-value k-point, away from Γ, VASP relaxed eight defect structures with PBEsol, and then, with r²SCAN+rVV10, the best at each charge that the defect held. A relaxation stops, often at its first step in the second functional, once it is predicted to gain under 4 meV more in the first or 8 meV in the second, and that gain is counted. One that runs out of steps may have up to 50 meV left. The size correction (after Kumagai and Oba) uses a static permittivity of 15.9. Across a direct gap of only 0.32 eV that permittivity may be too large, and so the correction too small.", "Aligned by the mean electrostatic potential, HSE06's valence-band top lies 0.14 eV below r²SCAN+rVV10's, and its conduction-band bottom 0.24 eV above r²SCAN+rVV10's, whose gap is 0.28 eV with the supercell's settings. These values leave out spin–orbit coupling, which narrows the ground state's gap by 0.18 eV. Unless it is said below, a deep level stays put while those edges move, so its depth changes by that edge's shift.", "The level (0/−1) is shallow: no deeper state of its hole was found by a search that began in PBEsol, and a hydrogen-like model with a calculated band mass of 0.36 free-electron masses binds it by roughly 0.019 eV.", "At a charge of −1, it has 4 Ga at 2.06 Å, where As had 4 Ga at 2.49 Å.", "These energies put the crystal 35 meV per atom above its competing phases of other formulas, so it is taken as level with them, which narrows the chemical potentials' range or fixes them.", "With the Fermi level at the valence-band top, the formation energy is 4.58 eV at a charge of +1. By these runs that charge is never stable, and in a larger cell the defect may not keep it.", "The remaining notes are on the crystal's structure and ground state.", "In r²SCAN+rVV10, a gap as narrow as this crystal's is often half the real one, or less."]}, "run_times": {"this_property": ["Our DFT code, r²SCAN single point, 2 runs (4 atoms): 5 s (96 k-points) and 7 s (392 k-points) on 4 vCPUs (AMD EPYC).", "Our DFT code, r²SCAN single point with band energies, 4 runs (4 atoms): from 7 s (216 k-points, bands at 13 k-points) to 9 s (216 k-points, bands at 138 k-points) on 4 vCPUs (AMD EPYC), summing to 30 s.", "Our DFT code, HSE06 single point with band energies (4 atoms, 245 k-points, bands at 3 k-points): 44 s on 16 vCPUs (AMD EPYC).", "Our DFT code, r²SCAN DFPT Γ-point phonons, permittivity and Born charges with their ground state (4 atoms, 392 k-points, 4,400-point k-mesh for the density and further k-points of its own for the field's response): 47 s on 16 vCPUs (AMD EPYC).", "pydefect, finite-size charge corrections, 7 runs: 2 to 3 s each on 4 vCPUs (AMD EPYC), summing to 15 s.", "Its runs, timed or not, include those on the perfect crystal, and any on an element, but not those behind its hull of competing phases."]}}